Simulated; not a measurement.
{"formula": "Ag2HgSiTe2Se2", "space_group": "C2", "property": "Seebeck coefficient against doping and temperature", "of": {"carriers": "electrons"}, "method": {"name": "Boltzmann equation at a constant relaxation time, on HSE06's bands with spin–orbit coupling, as our own script fitted them to its levels and r²SCAN's", "program": "The DFT code and BoltzTraP2 26.3.1", "known_error": "In our tests on 16 doped crystals with gaps under 1 eV in r²SCAN, it missed 66 measured coefficients by 20 μV/K in the median, and nine in ten by under 70."}, "notes": ["BoltzTraP2 interpolated the bands from 346 k-points that symmetry leaves distinct, and misses further points near the edges by about 1 meV.", "Each mass is that of one parabolic band with as many electrons and the same conductivity or Seebeck coefficient. Those are of the electrons alone, and count the undoped crystal's own among them.", "The values without an axis are for grains of all orientations side by side. In so low a symmetry the axes are the conductivity's principal ones, which are found anew at each doping and temperature.", "While one sign of carrier conducts, the coefficient depends on how the relaxation time changes with energy, and not on its length. The second set of values has scattering in proportion to the density of states, which in doped crystals missed measurements by more, nearly always falling short, and sometimes had the wrong sign.", "Doping only moves the Fermi level in the static crystal's bands, which is crude at 10²¹ per cm³. Phonon drag and polarons are left out, and whether the crystal can be so doped or so heated isn't calculated.", "The remaining notes are on the crystal's structure and ground state.", "r²SCAN+rVV10 puts Cu's and Ag's filled d levels too high, so such a compound's gap is typically 0.6 to 1.1 eV too narrow, and can close.", "With spin–orbit coupling a gap in r²SCAN+rVV10 is usually too narrow, so it needn't be nearer the real one than the gap without."], "caution": "Some of these results are doubtful; see the notes after them.", "structure": {"cell": {"a": 13.377, "b": 6.056, "c": 6.024, "beta": 115.11}, "sites": [["Ag", "4c", 0.2454, 0, 0.292], ["Hg", "2a", 0, 0.609, 0], ["Si", "2b", 0, 0.0854, 0.5], ["Te", "4c", 0.1346, 0.8299, 0.8264], ["Se", "4c", 0.1062, 0.2772, 0.3553]], "relaxed_in": "r²SCAN+rVV10", "starting_structure": "a calculated one from the Open Quantum Materials Database"}, "values": {"net_doping_per_cm3": [1e+18, 1e+19, 1e+20, 1e+21], "seebeck_coefficient_microvolt_per_K": {"300 K": [-244, -91, -61, null], "600 K": [-351, -179, -109, null], "900 K": [-439, -265, -152, null]}, "seebeck_coefficient_with_scattering_by_density_of_states_microvolt_per_K": {"300 K": [-191, -50, 12, null], "600 K": [-276, -99, 10, null], "900 K": [-334, -149, -15, null]}, "seebeck_coefficient_by_axis_microvolt_per_K": {"best conducting": {"300 K": [-242, -91, -65, null], "600 K": [-352, -184, -117, null], "900 K": [-451, -276, -162, null]}, "second": {"300 K": [-244, -93, -68, null], "600 K": [-355, -186, -121, null], "900 K": [-451, -279, -166, null]}, "third": {"300 K": [-246, -91, -42, null], "600 K": [-344, -165, -77, null], "900 K": [-409, -232, -111, null]}}, "conductivity_over_relaxation_time_1e18_per_ohm_m_s": {"300 K": [0.18, 1.6, 11, null], "600 K": [0.16, 1.5, 11, null], "900 K": [0.14, 1.3, 10, null]}, "conductivity_over_relaxation_time_by_axis_1e18_per_ohm_m_s": {"best conducting": {"300 K": [0.2, 1.8, 13, null], "600 K": [0.17, 1.6, 13, null], "900 K": [0.15, 1.4, 12, null]}, "second": {"300 K": [0.18, 1.6, 13, null], "600 K": [0.16, 1.5, 12, null], "900 K": [0.15, 1.4, 12, null]}, "third": {"300 K": [0.17, 1.5, 7.9, null], "600 K": [0.15, 1.3, 7.3, null], "900 K": [0.12, 1.1, 6.4, null]}}, "undoped_seebeck_coefficient_microvolt_per_K": {"600 K": -445, "900 K": -330}, "undoped_seebeck_coefficient_with_scattering_by_density_of_states_microvolt_per_K": {"600 K": -731, "900 K": -490}, "undoped_seebeck_coefficient_by_axis_microvolt_per_K": {"best conducting": {"600 K": -342, "900 K": -343}, "second": {"600 K": -441, "900 K": -320}, "third": {"600 K": -583, "900 K": -324}}, "undoped_conductivity_over_relaxation_time_1e18_per_ohm_m_s": {"600 K": 0.00058, "900 K": 0.021}, "undoped_conductivity_over_relaxation_time_by_axis_1e18_per_ohm_m_s": {"best conducting": {"600 K": 0.00065, "900 K": 0.023}, "second": {"600 K": 0.00059, "900 K": 0.023}, "third": {"600 K": 0.0005, "900 K": 0.018}}, "undoped_carriers_of_each_sign_per_cm3": {"600 K": 2800000000000000.0, "900 K": 1.2e+17}, "fermi_level_above_the_conduction_band_bottom_eV": {"300 K": [0.0, 0.1, 0.33, null], "600 K": [-0.07, 0.07, 0.3, null], "900 K": [-0.18, 0.02, 0.27, null]}, "conductivity_mass_in_electron_masses": {"300 K": [0.15, 0.17, 0.25, null], "600 K": [0.17, 0.19, 0.26, null], "900 K": [0.21, 0.22, 0.28, null]}, "seebeck_mass_in_electron_masses": {"300 K": [0.14, 0.15, 0.45, null], "600 K": [0.16, 0.19, 0.43, null], "900 K": [0.23, 0.26, 0.45, null]}, "highest_power_factor_over_relaxation_time_1e10_W_per_m_K2_s": {"300 K": 4.7, "600 K": 16, "900 K": 29}, "doping_at_that_power_factor_per_cm3": {"300 K": 2e+20, "600 K": 2e+20, "900 K": 3e+20}, "seebeck_coefficient_at_that_power_factor_microvolt_per_K": {"300 K": -50, "600 K": -84, "900 K": -107}, "with_a_coefficient_of_at_least_100_microvolt_per_K": {"highest_power_factor_over_relaxation_time_1e10_W_per_m_K2_s": {"300 K": 1.4, "600 K": 15}, "doping_at_that_power_factor_per_cm3": {"300 K": 5e+18, "600 K": 1e+20}, "seebeck_coefficient_at_that_power_factor_microvolt_per_K": {"300 K": -129, "600 K": -101}}, "gap_of_these_bands_eV": 0.88}, "ground_state": {"method": "r²SCAN+rVV10", "program": "dft", "energy_above_hull_meV_per_atom": 67, "magnetic_order": "none"}, "notes_on_the_results": {"notes": ["The bands are r²SCAN's, corrected by a fit to HSE06's own levels at 37 k-points. Near the edges the fit misses a point that is left out of it by about 4 meV, on average.", "The bands have a gap of 0.88 eV, against a gap of 0.49 eV in r²SCAN with spin–orbit coupling. HSE06 was made self-consistent on a thin k-mesh, which can widen a narrow gap by about 0.05 eV.", "Within 0.3 eV of their bottom, the conduction bands have minima at Γ (one valley) and at the zone-boundary point k = (0.5, 0.5, −0.5) (2 valleys, 0.28 eV higher). Here k is in the reciprocal axes of the conventional cell. Valleys with a barrier of under 15 meV between them count as one.", "The undoped values hang on the gap, and the coefficient above all on the assumption that electrons and holes have the same relaxation time. At 600 K they hold only for a perfect crystal, since a real one's defects can outnumber so few carriers. At 300 K the gap is too wide for the sums to give them.", "A null Seebeck coefficient at one doping is where the Fermi level would lie over 0.5 eV beyond the gap, which wasn't calculated.", "The highest power factor is sought among the dopings of 10¹⁷ to 10²¹ per cm³ that give the coefficient the carriers' own sign, and leave the Fermi level within 0.5 eV of the gap. At 300 and 600 K its coefficient is under 100 μV/K in size, so the carriers' own conduction of heat would leave a poor thermoelectric."]}, "run_times": {"this_property": ["r²SCAN single point, 2 runs (8 atoms): 14 s (48 k-points) and 39 s (200 k-points) on 4 vCPUs (AMD EPYC).", "r²SCAN single point with band energies (8 atoms, 120 k-points, bands at 179 k-points): 18 s on 16 vCPUs (AMD EPYC).", "r²SCAN single point with band energies, 3 runs (8 atoms, 120 k-points): from 20 s (bands at 6 k-points) to 32 s (bands at 34 k-points) on 4 vCPUs (AMD EPYC), summing to 81 s.", "r²SCAN+SOC single point with band energies, 7 runs (8 atoms, 96 k-points): from 20 s (bands at 7 k-points) to 87 s (bands at 58 k-points) on 16 vCPUs, summing to 5.7 min.", "Gaussian-process model of a hybrid's correction to the bands, 3 runs: 2 s each on 4 vCPUs (AMD EPYC), summing to 6 s.", "HSE06+SOC single point with band energies, 2 runs (8 atoms, 16 k-points, light settings): 2.5 min (bands at 12 k-points) and 3.2 min (bands at 18 k-points) on 16 vCPUs (AMD EPYC).", "BoltzTraP2, band interpolation and Boltzmann transport (8 atoms, 8 bands, 346 irreducible k-points): 23 s on 4 vCPUs (AMD EPYC).", "BoltzTraP2, band interpolation and search for valleys (8 atoms, 8 bands, 346 irreducible k-points): 20 s on 4 vCPUs (AMD EPYC).", "Together these used 3.3 vCPU-hours."]}}